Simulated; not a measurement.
{"formula": "CeNi2Al3", "space_group": "P6/mmm", "property": "the elastic constants, and the bulk, shear and Young's moduli, in HSE06+D3", "method": {"name": "small strains in HSE06, starting from the crystal as relaxed in HSE06+D3", "program": "dft", "run_in": "HSE06+D3", "in_general": "The crystal is relaxed in HSE06, with D3 dispersion if its ground state is in HSE06+D3 or has layers, chains or molecules, and strained slightly along each independent direction, in its magnetic order. Each cell's atoms are relaxed on a coarse k-mesh, and r²SCAN's change of stress on a fine one corrects for that, except in magnetic, correlated or nearly gapless insulators. The moduli are Hill's means at 0 K. The DFT code relaxes the crystal and each strained cell's atoms, and gives the stresses. Our own scripts combine them and fit the constants."}, "structure": {"cell": {"a": 5.253, "c": 3.956}, "sites": [["Ce", "1a", 0, 0, 0], ["Ni", "2c", "1/3", "2/3", 0], ["Al", "3g", 0.5, 0, 0.5]], "relaxed_in": "HSE06+D3", "starting_structure": "a calculated one from the Materials Project"}, "values": {"bulk_modulus_in_HSE06+D3_in_GPa": 124, "shear_modulus_in_HSE06+D3_in_GPa": 77, "Young's_modulus_in_HSE06+D3_in_GPa": 190}, "notes_on_the_results": {"notes": ["The DFT code strained the relaxed crystal in HSE06+D3. Its largest moment is 0.96 μB. Its stresses are corrected for a coarse k-mesh by runs of r²SCAN+rVV10. r²SCAN+rVV10 has next to no gap there, so a second coarse mesh checks that correction.", "Elastic constants in GPa (atoms relaxed under strains of about 2%, x along a and y in the plane of a and b, averaged over magnetic domains): C₁₁ = 214, C₁₂ = 68.2, C₁₃ = 80.5, C₃₃ = 236, C₄₄ = 83.2.", "A polycrystal, by Hill's mean: bulk modulus 124 GPa, shear modulus 76.5 GPa, Young's modulus 190 GPa, Poisson's ratio 0.24.", "With 108 k-points on the coarse mesh in place of 64, the bulk and shear moduli are 123 and 75.6 GPa, and single strains' stiffnesses move by up to 6%.", "Held at HSE06+D3's lattice and not its own, and with its atoms relaxed, r²SCAN+rVV10 gives a bulk modulus of 124 GPa and a shear modulus of 80.0 GPa."], "on_the_method": {"caveats": ["The DFT code strained the relaxed crystal in HSE06+D3. Its largest moment is 0.96 μB. Its stresses are corrected for a coarse k-mesh by runs of r²SCAN+rVV10.", "With 108 k-points on the coarse mesh in place of 64, the bulk and shear moduli are 123 and 75.6 GPa, and single strains' stiffnesses move by up to 6%."]}}, "run_times": {"this_calculation": ["r²SCAN+rVV10 relaxation in a fixed cell for the elastic constants, 14 runs (12 atoms, 1,155 k-points, spin-polarised): from 5.7 min to 21 min (both of those: 3 steps) on 16 vCPUs, summing to 2.8 h.", "r²SCAN+rVV10 relaxation in a fixed cell for the elastic constants, with its SCF unconverged (12 atoms, 1,155 k-points, spin-polarised): 11 min on 16 vCPUs (Intel Xeon).", "HSE06+D3 relaxation in a fixed cell for the elastic constants, 7 runs (12 atoms, 64 k-points, spin-polarised): from 7.5 min (3 steps) to 58 min (4 steps) on 16 vCPUs, summing to 3.3 h.", "r²SCAN+rVV10 single point for the elastic constants, 6 runs (12 atoms, 64 k-points, spin-polarised): 57 s to 4.0 min each on 4 vCPUs (AMD EPYC), summing to 12 min.", "r²SCAN+rVV10 single point for the elastic constants, 34 runs (12 atoms, spin-polarised): from 19 s (64 k-points) to 15 min (1,155 k-points) on 16 vCPUs, summing to 2.1 h.", "HSE06+D3 single point for the elastic constants, 6 runs (12 atoms, 108 k-points, spin-polarised): 11 to 51 min each on 16 vCPUs, summing to 3.2 h.", "Together these used 186 vCPU-hours."]}}